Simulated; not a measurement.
{"material": "amorphous AlN", "defect": "interstitial B", "method": "These results are calculated by density functional theory, in the hybrid HSE06 unless a key names another functional. The film is modelled by 6 periodic cells, with no surface, which were chosen from 12 for a low energy and a wide gap. First the learned potential PET-MAD-S 1.6 quenched them from the melt at about 100 K/ps, with springs to keep hot anions from pairing. r²SCAN then aged each by keeping whichever of over 100 local disturbances lowered it, and r²SCAN+rVV10 relaxed it to zero stress. Plain r²SCAN then relaxed its atoms once more. Each site is a random hollow of a cell. The film only relaxes about the defect, and isn't melted or annealed with it, so an impurity that was there during growth may be bonded otherwise. The search can move the defect by a bond or more, and to another place at each charge. Our plane-wave PAW DFT code relaxed each charge at fixed volume and spin, first in r²SCAN (500 eV) from distorted starts and from the neighbouring charges' structures, and then in HSE06 (450 eV) from the best of those, at the k-point (¼, ¼, ¼), with Γ too for the band edges. Spin–orbit coupling and zero-point motion are left out. Charged cells have Kumagai and Oba's correction, and vertical levels that of Gake et al., both in our own code, with the film's dielectric constants from perturbation theory in r²SCAN, at Γ in one to three of its cells.", "known_error": "In our tests, mostly on vacancies, H and main-group guests in oxides and nitrides, a site's thermodynamic level in HSE06 moved by 0.05 eV in VASP at the same structures (root mean square), by 0.2 in a cell four times as large, and by 0.2 with 60% more starts, which moved a mean of six sites by 0.1. Most hardly moved, and a few by 1 eV or more. Those starts moved HSE06's vertical levels by 0.4 eV, and formation energies in both HSE06 and r²SCAN by 0.2, apart from two sites in Si₃N₄. Where we compared them, HSE06's gaps of such cells lay from about 1.5 eV under measured ones (SiO₂ and AlN) to about 1 over (Nb₂O₅), so whether a level near an edge is in a real film's gap isn't settled.", "check_against_measurements": "We found no measured level of an identified defect in an amorphous nitride. In HSE06, eleven vertical levels in amorphous oxides were 0.9 eV from measured absorption, photoemission and detrapping energies (root mean square), which misses our bar of 0.6, though an absorption also has the attraction that these leave out. The error in a change was 1.2 eV, against 2.1 for predicting none. HSE06's thermodynamic levels in two silicate glasses failed against redox potentials in melts: under 80% of pairs were in order, and changes were worse than predicting none. A melt compensates each charge and these cells don't, and the errors follow the defect's charge, by about 1 eV for each unit.", "definitions": "A level is the Fermi level at which two relaxed charges are equal in energy, whatever barrier lies between them. A vertical level keeps the atoms of its first charge, and has no attraction between electron and hole. Each method's edges are its own highest filled and lowest empty levels of the same cell with nothing added. They can be tail states, and they and the film's own traps can lie on the miscoordinated atoms that a fast quench leaves. U is the level at which a charge gains an electron less that at which it loses one. It is given only at sites where every carrier is on or beside the defect, and the spin on the B changes in both steps with no bond between anions made or broken, so its mean needn't be the difference of the mean levels. A carrier counts as spread if under about half of it lies in a sphere of 15 atoms' volume. So small a cell can't hold a shallow, hydrogen-like state. A state with no unpaired electron is spin-restricted. Each method has its own state of each charge, which is the lowest that it found, except that one with a spread carrier has to be 0.7 eV lower to count, and one with a carrier trapped elsewhere 0.5 eV. Charges that weren't tried can be lower, as the film itself can trap further carriers. A bond is any contact within 0.45 Å of the covalent radii's sum that no third atom bridges at over 80°. Formation energies have the Fermi level at the method's own valence edge, and exchange atoms with α-rhombohedral B. They leave out what the glass itself gained, where undoing the defect shows a gain. If the B held all the change, its formal valence would be the charge. An atom's spin or share is that in its Voronoi cell.", "charges_tried": ["+3", "+2", "+1"], "site": "6 of 6", "place_angstrom": [7.54, 7.75, 2.1], "the_host_cells_atoms_by_number_of_bonds_in_r2scan": {"Al": {"4": 51, "5": 3}, "N": {"3": 1, "4": 49, "5": 4}}, "structure_before_relaxing_made_from_the_r2scan_host": {"lattice_angstrom": [[10.345, -0.01, -0.03], [-0.01, 10.449, 0.136], [-0.03, 0.136, 10.866]], "positions_angstrom": {"Al1": [2.64, 5.75, 8.43], "Al2": [3.62, 6.28, 2.15], "Al3": [2.04, 7.48, 6.22], "Al4": [5.3, 8.12, 1.53], "Al5": [7.94, 7.96, 10.66], "Al6": [5.84, 3.14, 5.08], "Al7": [6.92, 2.48, 2.46], "Al8": [7.65, 4.36, 9.12], "Al9": [6.53, 1.86, 7.75], "Al10": [9.34, 6.82, 5.36], "Al11": [10.36, 9.59, 3.05], "Al12": [4.44, 0.67, 1.73], "Al13": [5.62, 0.11, 3.79], "Al14": [2.45, 4.37, 10.92], "Al15": [2.85, 9.92, 7.93], "Al16": [1.67, 7.42, 3.79], "Al17": [7.8, 7.5, 7.73], "Al18": [8.33, 1.03, 4.96], "Al19": [0.64, 2.03, 5.98], "Al20": [1.8, 2.66, 8.92], "Al21": [5.23, 5.73, 10.55], "Al22": [6.14, 2.59, 10.86], "Al23": [9.36, 6.73, 2.47], "Al24": [0.4, 8.05, 8.86], "Al25": [0.54, 1.56, 3.34], "Al26": [3.15, 2.39, 3.88], "Al27": [5.68, 9.65, 6.61], "Al28": [4.69, 4.04, 8.49], "Al29": [10.06, 10.11, 10.99], "Al30": [8.53, 9.84, 7.49], "Al31": [0.27, 9.4, 5.95], "Al32": [2.78, 9.32, 10.89], "Al33": [9.11, 4.09, 4.35], "Al34": [3.48, 5.15, 5.01], "Al35": [10.17, 5.59, 10.41], "Al36": [7.68, 0.61, 10.3], "Al37": [5.56, 6.44, 7.21], "Al38": [9.65, 2.34, 0.02], "Al39": [3.6, 1.76, 6.74], "Al40": [4.8, 7.65, 4.52], "Al41": [7.97, 4.5, 6.61], "Al42": [4.19, 0.7, 9.64], "Al43": [6.62, 5.7, 3.8], "Al44": [1.18, 4.6, 2.5], "Al45": [5.08, 8.02, 9.23], "Al46": [2.92, 10.09, 4.82], "Al47": [0.63, 4.9, 7.14], "Al48": [1.4, 7.38, 0.96], "Al49": [4.95, 3.97, 2.18], "Al50": [7.71, 8.61, 4.57], "Al51": [1.81, 1.55, 1.06], "Al52": [8.36, 4.76, 1.29], "Al53": [7.67, 10.29, 2.05], "Al54": [9.46, 1.95, 8.0], "N55": [5.98, 4.13, 9.87], "N56": [0.46, 7.91, 2.46], "N57": [3.27, 7.87, 1.24], "N58": [9.7, 2.33, 4.52], "N59": [6.03, 7.5, 10.78], "N60": [3.22, 0.49, 0.4], "N61": [3.07, 8.22, 4.76], "N62": [5.84, 9.87, 2.08], "N63": [0.7, 6.13, 8.79], "N64": [7.28, 4.28, 4.94], "N65": [0.55, 7.65, 5.19], "N66": [1.05, 10.38, 4.45], "N67": [7.84, 1.72, 0.98], "N68": [8.13, 6.94, 3.87], "N69": [2.37, 2.3, 5.52], "N70": [3.87, 0.68, 3.49], "N71": [0.99, 8.83, 10.5], "N72": [4.44, 6.21, 8.76], "N73": [2.98, 4.07, 9.14], "N74": [9.6, 5.1, 5.93], "N75": [1.31, 5.5, 0.75], "N76": [8.6, 8.37, 6.25], "N77": [0.31, 0.53, 1.61], "N78": [4.03, 4.94, 0.94], "N79": [1.45, 8.81, 7.45], "N80": [6.04, 1.22, 9.56], "N81": [8.82, 8.44, 8.93], "N82": [5.07, 6.1, 5.5], "N83": [7.96, 3.04, 7.82], "N84": [8.89, 6.48, 0.65], "N85": [5.23, 2.29, 1.53], "N86": [1.81, 2.74, 2.59], "N87": [3.94, 10.38, 6.47], "N88": [1.17, 2.86, 10.68], "N89": [6.04, 8.19, 7.69], "N90": [8.58, 10.01, 3.69], "N91": [6.69, 1.64, 4.13], "N92": [2.9, 1.29, 8.42], "N93": [3.86, 9.33, 9.39], "N94": [2.34, 5.64, 6.58], "N95": [5.27, 6.83, 2.89], "N96": [7.3, 5.74, 7.82], "N97": [5.13, 2.9, 6.97], "N98": [8.31, 9.46, 0.56], "N99": [9.69, 4.82, 2.73], "N100": [4.41, 3.75, 4.01], "N101": [9.81, 0.56, 6.61], "N102": [7.1, 0.41, 6.77], "N103": [9.38, 1.06, 9.64], "N104": [6.82, 4.38, 2.23], "N105": [5.96, 9.05, 4.88], "N106": [8.92, 4.17, 10.49], "N107": [0.53, 3.06, 7.61], "N108": [2.39, 5.72, 3.46], "B109": [7.54, 7.75, 2.1]}}, "gap_in_hse06_ev": 3.47, "gap_in_r2scan_ev": 2.75, "levels": [{"charges": "+3/+2", "above_valence_edge_in_hse06_ev": 2.42, "below_conduction_edge_in_hse06_ev": 1.05, "above_valence_edge_in_r2scan_ev": 1.79}, {"charges": "+2/+1", "above_valence_edge_in_hse06_ev": 1.58, "below_conduction_edge_in_hse06_ev": 1.88, "above_valence_edge_in_r2scan_ev": 1.03}, {"charges": "+3/+1", "above_valence_edge_in_hse06_ev": 2.0, "below_conduction_edge_in_hse06_ev": 1.47, "above_valence_edge_in_r2scan_ev": 1.41}], "vertical_levels": [{"from_charge": "+2", "to_charge": "+3", "above_valence_edge_in_hse06_ev": 0.19, "below_conduction_edge_in_hse06_ev": 3.28}, {"from_charge": "+2", "to_charge": "+1", "above_valence_edge_in_hse06_ev": 2.98, "below_conduction_edge_in_hse06_ev": 0.49}, {"from_charge": "+1", "to_charge": "+2", "above_valence_edge_in_hse06_ev": -0.13, "below_conduction_edge_in_hse06_ev": 3.6, "notes_on_hse06": ["Here it lies within the valence band."]}], "u_by_charge_in_hse06_ev": {"+2": -0.83}, "states_in_hse06": [{"charge": "+3", "unpaired_electrons": 0, "lowest_of_the_charges_tried_at_fermi_levels": "below 2.00 eV", "formation_energy_in_r2scan_ev": -1.93, "correction_included_in_hse06_ev": 1.71, "bonds_of_the_added_B": "N at 1.49, N at 1.51, N at 1.54 Å", "unpaired_electrons_tried_in_either_method": [0], "starts": {"HSE06": 1, "r²SCAN": 9}, "largest_force_ev_per_angstrom": 0.018, "relaxed_positions_of_atoms_that_moved_over_0.15_angstrom": {"Al4": [5.21, 8.31, 1.35], "Al5": [7.79, 8.01, 10.76], "Al6": [5.86, 2.96, 5.17], "Al14": [2.63, 4.42, 10.98], "Al23": [9.42, 6.76, 2.72], "Al35": [10.59, 4.93, 10.24], "Al38": [9.51, 2.32, 0.14], "Al43": [6.44, 5.36, 4.18], "Al52": [8.3, 4.84, 1.48], "N59": [5.93, 7.59, 10.67], "N63": [0.78, 5.99, 8.76], "N64": [7.32, 4.07, 5.12], "N68": [7.88, 6.92, 3.93], "N78": [4.15, 5.03, 0.96], "N81": [8.8, 8.33, 9.03], "N83": [7.98, 3.04, 7.97], "N84": [8.02, 6.75, 1.46], "N88": [1.04, 3.06, 10.63], "N95": [5.59, 7.01, 2.75], "N104": [6.83, 4.32, 2.46], "N106": [8.87, 4.35, 10.66], "B109": [7.09, 6.92, 2.61]}}, {"charge": "+2", "unpaired_electrons": 1, "carriers": "on or beside the defect", "formation_energy_in_r2scan_ev": -0.14, "correction_included_in_hse06_ev": 0.82, "bonds_of_the_added_B": "N at 1.54, N at 1.60, N at 1.63 Å", "atoms_with_most_spin": [{"atom": "B109", "spin": 0.4}, {"atom": "Al53", "spin": 0.17, "from_the_added_atom_angstrom": 2.5, "bonds": "N at 1.80, N at 1.84, N at 1.88 Å"}], "other_minima": [{"uncorrected_energy_over_this_in_hse06_ev": -0.22, "unpaired_electrons": 1, "carriers": "some trapped elsewhere in the film"}], "unpaired_electrons_tried_in_either_method": [1], "starts": {"HSE06": 2, "r²SCAN": 14}, "largest_force_ev_per_angstrom": 0.032, "relaxed_positions_of_atoms_that_moved_over_0.15_angstrom": {"Al4": [5.19, 8.26, 1.37], "Al5": [7.82, 8.0, 10.75], "Al6": [5.86, 2.99, 5.13], "Al14": [2.63, 4.42, 10.98], "Al23": [9.42, 6.71, 2.71], "Al35": [10.61, 5.01, 10.22], "Al36": [7.64, 0.69, 10.45], "Al38": [9.47, 2.46, 0.01], "Al43": [6.51, 5.44, 4.1], "Al50": [7.7, 8.63, 4.75], "Al51": [1.71, 1.65, 1.0], "Al52": [8.27, 4.84, 1.45], "Al53": [7.54, 9.66, 2.21], "N59": [5.94, 7.59, 10.67], "N63": [0.8, 6.02, 8.74], "N64": [7.32, 4.11, 5.09], "N67": [7.82, 1.99, 0.84], "N68": [7.93, 6.9, 3.97], "N81": [8.81, 8.32, 9.04], "N84": [8.05, 6.74, 1.43], "N88": [1.03, 3.08, 10.63], "N95": [5.56, 6.98, 2.77], "N104": [6.83, 4.3, 2.45], "N106": [8.89, 4.47, 10.58], "B109": [7.13, 7.18, 2.58]}}, {"charge": "+1", "unpaired_electrons": 0, "carriers": "on or beside the defect", "lowest_of_the_charges_tried_at_fermi_levels": "above 2.00 eV", "formation_energy_in_r2scan_ev": 0.89, "correction_included_in_hse06_ev": 0.24, "bonds_of_the_added_B": "N at 1.48, N at 1.59, Al at 2.16 Å", "unpaired_electrons_tried_in_either_method": [0, 2], "starts": {"HSE06": 1, "r²SCAN": 28}, "largest_force_ev_per_angstrom": 0.014, "relaxed_positions_of_atoms_that_moved_over_0.15_angstrom": {"Al14": [2.61, 4.4, 10.96], "Al23": [9.58, 6.62, 2.71], "Al35": [10.6, 5.03, 10.21], "Al36": [7.65, 0.71, 10.45], "Al38": [9.48, 2.47, -0.01], "Al43": [6.47, 5.55, 3.97], "Al52": [8.3, 4.82, 1.42], "Al53": [7.52, 9.55, 2.19], "N63": [0.8, 6.03, 8.74], "N67": [7.83, 2.02, 0.82], "N84": [8.26, 6.72, 1.37], "N88": [1.04, 3.07, 10.63], "N104": [6.83, 4.32, 2.39], "N106": [8.9, 4.46, 10.54], "B109": [7.56, 7.41, 2.47]}}]}